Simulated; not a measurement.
{"formula": "CoGa2O4", "space_group": "Imma", "property": "a calculation that gave no result", "of": "the electronic and static permittivities, Born charges and optical vibrations at Γ", "method": {"name": "the dielectric response, starting from the crystal as relaxed in HSE06+D3", "program": "our DFT code", "in_general": "Perturbation theory gives the electronic permittivity and Born charges, without dispersion corrections. Where it can't take the ground state's functional, the crystal is relaxed in another. Harmonic vibrations give the ions' part. Against measurements, r²SCAN's electronic permittivity was typically 5% off (HSE06's 2%), at worst 31% high or 66% low, and the top frequency 3%. Across 120 crystals, r²SCAN's static permittivity was typically 4% off below 20, and 21% above. Our DFT code gives the electrons' response and force constants. A repeat uses VASP. Our own scripts take slopes where VASP gives only forces or Berry phases, impose symmetry and sum rules, find the modes, and apply Gonze and Lee's formulas.", "caveats": ["The real crystal is a cubic spinel with somewhat over half its Co on octahedral sites, mixed with Ga, and the rest on tetrahedral ones. This is an ordered model with all of it on octahedral sites, in Imma, whose a and b axes lie at 45° to the cube's."]}, "notes": ["Its times may leave out other runs that it had begun."], "structure": {"cell": {"a": 5.752, "b": 5.893, "c": 8.303}, "sites": [["Co", "4c", 0.25, 0.25, 0.25], ["Ga", "4a", 0, 0, 0], ["Ga", "4e", 0, 0.25, 0.6343], ["O", "8h", 0, 0.0047, 0.2353], ["O", "8i", 0.2351, 0.25, 0.998]], "relaxed_in": "HSE06+D3", "starting_structure": "a calculated one from the Alexandria database"}, "notes_on_the_results": {"notes": ["It was stopped before it finished."]}, "run_times": {"this_calculation": ["Our DFT code, HSE06+D3 DFPT Γ-point phonons with their ground state (28 atoms, 18 k-points, spin-polarised): 1.8 h on 16 vCPUs (AMD EPYC).", "Our DFT code, HSE06 single point (28 atoms, 36 k-points, spin-polarised): 4.9 min on 16 vCPUs (AMD EPYC).", "Our DFT code, HSE06 DFPT permittivity and Born charges with their ground state, unfinished (28 atoms, 36 k-points, spin-polarised): 6.4 h on 16 vCPUs (AMD EPYC).", "Together these used 132 vCPU-hours."]}}